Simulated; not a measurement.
{"property": "adsorption energy", "adsorbate": "SiMe3(NEt2)", "adsorbate_name": "(diethylamino)trimethylsilane", "adsorbate_formula": "C7H19NSi", "surface": "TiN(111), with a full layer of O in the places of the next N, and H on one O in three", "series": ["Adsorption of trimethylsilyl compounds, Me3SiX, on TiN(111), with a full layer of O in the places of the next N, and H on one O in three, changing the group X", "Adsorption of SiMe3(NEt2) on the metals, nitrides and oxides that meet in selective deposition, changing the surface", "Adsorption of SiMe3(NEt2) on TiN(111), changing how the surface is ended"], "definition": "The energy of the slab with one adsorbate, less those of the relaxed clean slab and the free adsorbate, so that a negative one means binding. It has no zero-point, thermal or spin–orbit term.", "method": "Plane-wave PAW DFT, with a dipole correction and Gaussian smearing of 0.2 eV, extrapolated to none. r²SCAN+rVV10 relaxed the slabs at a cutoff of 570 eV with a shifted 2×2 mesh, and their energies are single points with a shifted 3×3 mesh. rev-vdW-DF2 and vdW-DF2 each relaxed the lowest structure and its references again, with no search of its own (so a looser form may be lower in it) and with the slab scaled to its own lattice, at 510 eV (570 for vdW-DF2). The free adsorbate is in a box, at Γ with 0.01 eV of smearing, relaxed from a conformer that the learned potential OrbMol chose. The DFT code's cutoffs are the middle of a smooth edge, and its single points have its search for lower electronic states. The slab's runs have no spin.", "slab": "The slab was cut from the bulk crystal, with 7 atomic layers, of which 4 are Ti. The lowest 3 are held at the bulk's places. A held layer of O covers its back. Its cell has 48 Ti, 36 N, 24 O and 4 H, and one adsorbate on one side, which is 1.08 per nm².", "search": "The learned potential PET-MAD with D3 and another learned potential proposed poses from 240 starts and 48 further moves. DFT took a few steps in 10 trials, and went on to relax 4. The search was for the whole molecule, and didn't look for its reactions, whose products may lie much lower. Starts were put in contact, so a barrier may lie between the gas and a structure here.", "known_errors": "This sort of face wasn't checked against measurements. On others r²SCAN+rVV10 mostly bound small adsorbates too strongly, with mean errors of 23% for atoms, radicals and CO on bare metals, 31% for other molecules there and 41% on bare conducting compounds. Against the RPA on its own structures, on Cu, Ru, Mo and TiN, r²SCAN+rVV10 bound molecules more strongly by 0.42 eV on average (44%, in 38 cases), and atoms and radicals by 0.45 eV (12%, in 17). rev-vdW-DF2 did so by 21% and 13%. In 70 random cases, two searches that were at least as thorough as this one differed by over 0.05 eV in five (by up to 1.2 eV, or about 50%), and in a sixth only one of them found a minimum with the molecule whole. So a lower structure is missed in a few per cent or more. In 25 cases, 1.3 to 2 times the area moved the energy by 0.02 eV on average (1%), and 0.19 at most. On ten metallic faces two more held layers moved CO's and O's energies by 0.06 eV on average (2%), and by 0.13 at most.", "notes": ["The full, ordered layer is an idealised ending."], "adsorption_energy_eV": {"r²SCAN+rVV10": -1.21, "rev-vdW-DF2": -1.09, "vdW-DF2": -0.97}, "agreement": "The 3 functionals agree on the sign. They span 0.24 eV, or 20% of r²SCAN+rVV10's value.", "log10_of_the_desorption_rate_per_s": {"about": "Only an estimate, which takes the binding energy for the barrier. Its prefactor of 1e16 per second is assumed, and could be off by two or three powers of ten. Each 0.1 eV of error in the energy is about another, and r²SCAN+rVV10 mostly binds too strongly, so the true rate is probably higher, and may lie outside the range. A reaction may come first.", "150 °C": {"r²SCAN+rVV10": 2, "range_over_the_functionals": [2, 4]}, "300 °C": {"r²SCAN+rVV10": 5, "range_over_the_functionals": [5, 7]}}, "in_r²SCAN+rVV10": {"geometry": {"about": "A bond here is a distance within 0.4 Å of the sum of two covalent radii, or 0.3 Å with H.", "binding": "No atom of it is within bonding distance of the surface. It accepts 1 hydrogen bond.", "hydrogen_bonds_ang": [{"surface O–H···N": 1.58}], "height_of_its_lowest_C_over_the_outermost_O_ang": 2.68, "its_most_changed_bonds_free_and_adsorbed_ang": {"Si–N": [[1.728, 1.787]], "C–N": [[1.454, 1.487], [1.457, 1.481]]}, "largest_move_in_the_slab_but_for_H_ang": {"Ti": 0.03}, "shortest_distance_to_its_periodic_images_ang": 3.98}, "parts_of_the_energy_eV": {"straining_the_slab": 0.19, "straining_the_adsorbate": 0.21, "between_its_periodic_images_without_the_slab": -0.02, "joining_the_two_in_those_shapes": -1.59}, "rVV10's_term_within_the_whole_eV": -0.67, "bader_charges_e": {"net_on_the_adsorbate's_atoms": 0.11, "at_its_closest_bonds_before_and_after": {"surface H (which had bonds to 1 O)": [0.61, 0.61], "adsorbate N (which had bonds to 2 C and 1 Si)": [-1.53, -1.46]}}, "dipole_of_the_free_adsorbate_debye": 0.35, "work_function_clean_and_covered_eV": [3.53, 3.08], "other_relaxed_structures": [{"binding": "No atom of it is within bonding distance of the surface. It accepts 1 hydrogen bond.", "energy_from_the_same_zero_eV": -1.13}, {"binding": "No atom of it is within bonding distance of the surface, and it has no ordinary hydrogen bond.", "energy_from_the_same_zero_eV": -0.78}], "structure": {"about": "In Å, from the slab's nearest atom, with z along the outward normal.", "cell_ang": [[10.347, 0.0, 0.0], [-5.174, 8.961, 0.0], [0.0, 0.0, 31.0]], "adsorbate": ["Si -0.07 1.55 2.36", "C 0.15 1.39 4.21", "H 1.06 0.85 4.47", "H -0.68 0.88 4.70", "H 0.24 2.39 4.65", "C 1.31 2.64 1.71", "H 2.15 2.68 2.41", "H 1.68 2.30 0.75", "H 0.92 3.65 1.59", "C -1.71 2.34 1.97", "H -1.92 2.27 0.89", "H -1.67 3.39 2.26", "H -2.55 1.88 2.50", "C 2.41 -0.40 1.83", "C 1.02 -1.01 1.90", "N -0.07 -0.06 1.58", "C -1.38 -0.77 1.57", "C -1.94 -1.19 2.92", "H 3.15 -1.20 1.92", "H 2.57 0.11 0.88", "H 2.59 0.31 2.64", "H 0.95 -1.83 1.18", "H 0.86 -1.44 2.90", "H -2.10 -0.14 1.05", "H -1.25 -1.66 0.94", "H -1.23 -1.80 3.49", "H -2.22 -0.33 3.54", "H -2.84 -1.79 2.77"], "nearest_atoms_of_the_slab": ["H 0.00 0.00 0.00", "O 2.53 1.37 -1.15", "H 2.51 4.31 -0.07", "O -2.64 1.37 -1.15", "H -2.64 4.32 -0.07", "O -2.65 -1.62 -1.15", "O -0.04 -0.10 -1.04", "O -0.06 2.86 -1.15", "O 2.53 -1.61 -1.15", "H 5.09 -0.13 -0.07", "O -0.06 -3.10 -1.14", "O 2.53 4.35 -1.04", "O -2.64 4.36 -1.04", "Ti -1.74 2.80 -2.19", "Ti 0.83 1.42 -2.17", "Ti 3.32 -0.12 -2.19", "O 5.11 -0.12 -1.04", "Ti -1.83 -0.12 -2.16", "Ti 0.83 -1.66 -2.15", "Ti -1.74 -3.04 -2.16", "Ti 3.43 2.80 -2.18", "O -0.06 5.85 -1.15", "Ti 0.73 4.36 -2.17"]}}, "as_the_other_functionals_relaxed_it": {"rev-vdW-DF2": {"lattice_longer_by_percent": 0.1, "distance_from_its_C_to_H_ang": 2.26}, "vdW-DF2": {"lattice_longer_by_percent": 2.5, "distance_from_its_H_to_Ti_ang": 3.25}}, "orbital_levels_from_the_vacuum_eV": {"about": "An empty level within 1.2 eV of the vacuum is left out.", "r²SCAN+rVV10": {"free_adsorbate": {"highest_filled": -4.85}}}, "runs_below": "They are those on the slab with its adsorbate, and any that ran out of memory. The references' had like inputs, and are left out with their warnings. The first steps were stopped after six on purpose, which the DFT code can call a failure.", "run_times": ["relaxations with a learned potential, and not DFT (140 atoms): 64 s on one shared H100.", "search for poses with the learned potential PET-MAD-S 1.6.0 and D3 (140 atoms): 2,638 s on 16 vCPUs (AMD EPYC).", "r²SCAN+rVV10 first steps from several poses in the DFT code, 3 runs (140 atoms): 658 to 1,366 s each on 8 vCPUs (AMD EPYC).", "r²SCAN+rVV10 relaxation, 4 runs (140 atoms): 119 to 707 s each on 8 vCPUs (AMD EPYC, Intel Xeon).", "run in the DFT code that needed more memory, 2 runs: 444 to 1,108 s each on 8 vCPUs (AMD EPYC).", "r²SCAN+rVV10 single point (140 atoms): 430 s on 16 vCPUs (AMD EPYC).", "r²SCAN+rVV10 single point, 2 runs (140 atoms): 701 to 717 s each on 8 vCPUs (AMD EPYC).", "rev-vdW-DF2 relaxation (140 atoms): 403 s on 8 vCPUs (AMD EPYC).", "rev-vdW-DF2 single point (140 atoms): 138 s on 8 vCPUs (AMD EPYC).", "vdW-DF2 relaxation (140 atoms): 674 s on 8 vCPUs (AMD EPYC).", "vdW-DF2 single point (140 atoms): 86 s on 16 vCPUs (AMD EPYC)."]}